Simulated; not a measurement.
{"formula": "KZnUN3", "space_group": "P2_1/m", "property": "relaxed structure and formation energy", "method": {"name": "r²SCAN", "program": "dft", "known_error": "On compounds of Pa to Cm in our tests, with or without rVV10, it missed over 50 measured formation enthalpies by 0.07 to 0.08 eV per atom and 147 volumes by 2.2% on average. Its competing phases and elements may have used any of our builds. Put on one zero, their energies agreed within 0.13 meV per atom in nine of ten, but about one magnetic run in fifty ended in another state."}, "notes": ["A learned potential took the relaxation's first steps, and DFT finished it. No distortion of lower symmetry was looked for, except any that an order of spins or orbitals brings, so the crystal may be unstable against one.", "The values with spin–orbit coupling rest on a further run, with no atom moved. All the others leave it out. With Pa to Cm we haven't tested the coupling's effect on the formation energy against measurement, and it can differ much between functionals and between programs.", "The hull is built from a list of measured and predicted phases of these elements, in the same method. Most of those were relaxed by a learned potential and then loosely by DFT, which in a few left the potential's cell as it was.", "In our tests the cohesive energies of Th to Cm missed by up to 1 eV per atom.", "A label such as N1 counts that element's sites, in the structure's order.", "The formation energy is relative to bcc K, hcp Zn, α-U and N₂ molecules.", "Our list of phases has no other structure of this formula, so none was compared.", "In our tests against measurement, r²SCAN bound U₂N₃ too strongly, by 0.12 to 0.15 eV per atom, though it had UN's formation energy right.", "Uranium has no stable isotope, so this crystal is radioactive.", "The gap in r²SCAN is typically 20 to 30% too narrow, by our tests.", "With spin–orbit coupling a gap in r²SCAN is usually too narrow, so it needn't be nearer the real one than the gap without."], "values": {"formation_energy_eV_per_atom": -0.824, "energy_above_hull_meV_per_atom": 48, "cohesive_energy_eV_per_atom": 4.52, "band_gap_eV": 1.17, "gap_is_direct": false, "least_direct_gap_eV": 1.22, "density_g_per_cm3": 6.21, "volume_Å3_per_atom": 17.13, "magnetic_order": "none", "formation_energy_with_spin_orbit_eV_per_atom": -0.857, "band_gap_with_spin_orbit_eV": 1.06, "least_direct_gap_with_spin_orbit_eV": 1.11, "dimensions_of_bonding": 3, "is_polar": false, "nearest_neighbours_Å": {"Zn–N": 1.96, "U–N": 2.14, "K–N": 2.72}, "neighbours": {"K": "6 N (3 at 2.72 to 2.82 and 3 at 3.22 to 3.27 Å)", "Zn": "4 N (1 at 1.96, 1 at 1.98 and 2 at 2.17 Å), 2 Zn at 2.61 Å and 2 U at 2.96 Å", "U": "6 N at 2.14 to 2.27 Å, 2 Zn at 2.96 Å and 4 U (2 at 3.50 and 2 at 3.54 Å) [UN₆ octahedron, angles 74 to 109°]", "N1": "3 Zn (1 at 1.98 and 2 at 2.17 Å), 1 U at 2.14 Å and 2 K at 2.82 Å", "N2": "1 Zn at 1.96 Å, 2 U at 2.17 Å and 1 K at 2.72 Å", "N3": "3 U (1 at 2.22 and 2 at 2.27 Å) and 3 K (2 at 3.22 and 1 at 3.27 Å)"}, "shortest_distances_of_other_pairs_Å": {"K–Zn": 3.43, "K–K": 3.54, "K–U": 3.85}, "lowest_mixture_of_other_formulas": [{"formula": "UN2", "space_group": "Fm-3m", "share_of_atoms": 0.288, "formation_energy_eV_per_atom": -1.558, "structure_is_from": "the Materials Project"}, {"formula": "KUN2", "space_group": "R-3m", "share_of_atoms": 0.282, "formation_energy_eV_per_atom": -1.244, "structure_is_from": "our own calculations"}, {"formula": "KN2", "space_group": "C2/m", "share_of_atoms": 0.25, "formation_energy_eV_per_atom": -0.21, "structure_is_from": "Alexandria"}, {"formula": "KZn13", "space_group": "Fm-3c", "share_of_atoms": 0.179, "formation_energy_eV_per_atom": -0.105, "structure_is_from": "the Materials Project"}], "energy_above_that_mixture_meV_per_atom": 48}, "structure": {"cell": {"a": 6.924, "b": 3.54, "c": 8.901, "beta": 109.55}, "sites": [["K", "2e", 0.1603, 0.25, 0.2073], ["Zn", "2e", 0.8556, 0.25, 0.4425], ["U", "2e", 0.3629, 0.25, 0.8275], ["N", "2e", 0.0574, 0.25, 0.6605], ["N", "2e", 0.5755, 0.25, 0.2906], ["N", "2e", 0.665, 0.25, 0.021]], "relaxed_in": "r²SCAN", "before_relaxation": {"source": "a calculated one from the Alexandria database", "space_group": "P2_1/m", "cell": {"a": 6.988, "b": 3.563, "c": 9.092, "beta": 110.46}, "sites": [["K", "2e", 0.1596, 0.25, 0.2106], ["Zn", "2e", 0.855, 0.25, 0.4406], ["U", "2e", 0.3644, 0.25, 0.8287], ["N", "2e", 0.057, 0.25, 0.6608], ["N", "2e", 0.5726, 0.25, 0.2859], ["N", "2e", 0.6637, 0.25, 0.0237]]}}, "notes_on_the_results": {"notes": ["Through its 4 N, Zn shares edges with 2 Zn and 2 U, and corners with 2 Zn (Zn–N–Zn 109°) and 1 U. Through its 6 N, U shares edges with 2 Zn and 4 U, and a corner with 1 Zn. That count leaves out K.", "No moments survive from a start with parallel spins.", "The band gap is indirect, from Γ to the zone-boundary point k = (0.5, 0, 0). The least direct gap lies at a point near k = (0.22, 0, −0.2). Here k is in the reciprocal axes of the conventional cell."]}, "run_times": {"relaxation_and_ground_state": ["The learned potential PET-OMat, first guess at the structure, which DFT may not use (12 atoms): 9 s on 4 vCPUs (AMD EPYC).", "r²SCAN single point, 3 runs (12 atoms): from 13 s (32 k-points) to 34 s (192 k-points) on 4 vCPUs (Intel Xeon), summing to 74 s.", "r²SCAN relaxation (12 atoms, 48 k-points, 9 steps): 2.0 min on 4 vCPUs (Intel Xeon).", "r²SCAN single point with band energies (12 atoms, 48 k-points, bands at 96 k-points): 8 s on 16 vCPUs (Intel Xeon).", "r²SCAN single point with band energies (12 atoms, 48 k-points, bands at 23 k-points): 14 s on 4 vCPUs (Intel Xeon).", "r²SCAN+SOC single point with band energies, 2 runs (12 atoms, 32 k-points): 8 s (with a search for the band edges over many further k-points) and 10 s (bands at 13 k-points) on 16 vCPUs.", "Together these used 21 vCPU-minutes."]}}